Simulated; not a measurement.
{"formula": "Rb3Sr3IrO8", "space_group": "R-3m", "property": "electric field gradients and quadrupole couplings", "method": {"name": "r²SCAN", "program": "dft", "known_error": "These runs use the DFT code's usual PAW data, as the ground state did."}, "notes": ["The gradients are for atoms at rest. Vzz is the tensor's principal value of largest size. A coupling is the size of eQVzz/h, for the isotope's tabulated quadrupole moment Q (Stone, IAEA, INDC(NDS)-0833, 2021). A site's number counts its element's sites in the structure's order.", "Spin–orbit coupling is left out, which can move the gradients at and beside Ir. In our tests it moved some heavy elements' by next to nothing, and Bi's in Bi₂Se₃ by over half.", "The gradients are those of the magnetic state, whose order, uneven filling of the orbitals or slight distortion can give a site a gradient or an asymmetry that the structure's symmetry forbids. Where it makes a site's atoms differ, the largest is given. An NQR line leaves out the hyperfine field of that order, which would split it.", "The gradient at Ir depends on how its open d shell is filled, which spin–orbit coupling, left out here, can change. In our tests on four salts of Fe with nearly degenerate d orbitals, the splittings were mostly 1.6 to 3 times too large.", "The remaining notes are on the crystal's structure and ground state.", "Without a U, r²SCAN can turn an insulating oxide or halide with moments into a metal.", "The magnetic orders were compared without spin–orbit coupling, which is strong on Ir, and can change which is lowest.", "r²SCAN can give a metal moments that are too large, or that the real one lacks, and can choose the wrong order."], "caution": "Some of these results are doubtful; see the notes after them.", "structure": {"cell": {"a": 7.169, "c": 19.523}, "sites": [["Rb", "9d", 0.5, 0, 0.5], ["Sr", "9e", 0.5, 0, 0], ["Ir", "3a", 0, 0, 0], ["O", "6c", 0, 0, 0.2697], ["O", "18h", 0.1292, 0.8708, 0.0554]], "relaxed_in": "r²SCAN", "starting_structure": "a calculated one from the Alexandria database"}, "values": {"sites": {"Rb": {"Vzz_1e21_V_per_m2": -11.1, "asymmetry": 0.7, "isotope": "87Rb", "quadrupole_coupling_size_MHz": 35.8, "highest_NQR_line_MHz": 19.3}, "Sr": {"Vzz_1e21_V_per_m2": 15.0, "asymmetry": 0.71, "isotope": "87Sr", "quadrupole_coupling_size_MHz": 110, "highest_NQR_line_MHz": 17.6}, "Ir": {"Vzz_1e21_V_per_m2": -1.57, "asymmetry": 0.0, "Vzz_axis": "along c", "isotope": "191Ir", "quadrupole_coupling_size_MHz": 30.9, "highest_NQR_line_MHz": 15.4}, "O1": {"Vzz_1e21_V_per_m2": -0.52, "asymmetry": 0.0, "isotope": "17O", "quadrupole_coupling_size_MHz": 0.322, "highest_NQR_line_MHz": 0.097}, "O2": {"Vzz_1e21_V_per_m2": 7.73, "asymmetry": 0.04, "isotope": "17O", "quadrupole_coupling_size_MHz": 4.79, "highest_NQR_line_MHz": 1.44}}}, "ground_state": {"method": "r²SCAN", "program": "dft", "energy_above_hull_meV_per_atom": 75, "magnetic_order": "ferromagnetic"}, "notes_on_the_results": {"notes": ["By Löwdin's projections in the DFT code, Ir's d orbitals hold 6.49 electrons, and dxy + dx²−y² − (dxz + dyz)/2 − dz² is −0.07, with z along the axis of Vzz. These counts move charge from anions to cations, so they compare only between sites with like neighbours, and to about 0.03 electron. A positive imbalance makes Vzz more positive, but uneven p orbitals, which aren't counted, often outweigh it.", "The gradient at Ir is less sure than the known error says.", "At Rb, Sr, O1 and O2, a coarser mesh of k-points may change the gradient by up to a quarter, or by 0.04 × 10²¹ V/m² where it is small.", "The remaining notes are on the crystal's structure and ground state.", "The Ir ions lie on a symmetry axis and, by a rough count from the net moment, may have their d level partly filled. Uniform strains that split it led to no clearly lower state, but no run started from a Jahn–Teller distortion that alternates from ion to ion. So r²SCAN could have missed a gap that needs such a distortion, or an order of the orbitals or charges.", "The ground state's Fermi level lies about 0.2 eV below a gap of about 0.5 eV, with 1 hole between them for every 15 atoms.", "Spin–orbit coupling takes the ground state's density of states at the Fermi level from 0.52 to 0.41 per eV per atom."]}, "run_times": {"this_property": ["r²SCAN single point with electric field gradients (15 atoms, 9×9×9 k-mesh, spin-polarised): 2.5 min on 4 vCPUs (Intel Xeon).", "r²SCAN single point with electric field gradients on a coarser k-mesh as a check (15 atoms, 7×7×7 k-mesh, spin-polarised): 51 s on 4 vCPUs (Intel Xeon).", "r²SCAN single point (15 atoms, 8×8×8 k-mesh, spin-polarised): 51 s on 16 vCPUs (Intel Xeon).", "Together these used 27 vCPU-minutes."]}}